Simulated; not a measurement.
{"formula": "CsLiTe2", "space_group": "I-42d", "property": "optical response and colour of a metal", "method": {"name": "r²SCAN+rVV10", "program": "dft", "known_error": "In our tests on 21 metals, its reflectance near 633 nm missed the measured one by 4 percentage points in the median, but by 19 to 28 in copper, TiN and AuAl₂, and in an earlier test by 38 in VN."}, "notes": ["The spectrum is that of independent particles, without local fields or spin–orbit coupling. The free electrons' damping isn't calculated, but taken as 0.1 eV. The transitions between bands are smeared by 0.1 eV, and their lifetimes, which would smooth peaks and dips, are left out.", "A reflectance is a flat surface's at normal incidence, and the colour is that of its mirror reflection in daylight. They and ε are means over polarisations. The film is free-standing and has that mean ε, and the sunlight is AM1.5G. The sphere is far smaller than the wavelength, and a value for a range is a mean over photon energy. The dip is the lowest clear local minimum from 390 to 750 nm, and its place is only rough.", "The lowest plasmon is taken as the first energy at which ε₁ rises through zero with an ε₂ under 2, or under 5 if that zero is sharp. The strongest peak of energy loss can lie far higher."], "caution": "The crystal's structure or ground state is in some doubt; see the notes after the results.", "values": {"unscreened_plasma_energy_of_free_electrons_eV": 3.08, "least_unscreened_plasma_energy_over_polarisations_eV": 0.05, "polarisation_of_plasmon_and_onset": "across c", "lowest_plasmon_eV": 1.82, "interband_onset_eV": null, "width_of_clear_window_above_plasmon_eV": 0.17, "reflectance_percent": {"450 nm": 13, "550 nm": 13, "633 nm": 7, "650 nm": 7}, "permittivity_at_633_nm": {"ε1": 2.4, "ε2": 0.72}, "dip_in_reflectance": {"wavelength_nm": 650, "reflectance_percent": 7}, "interband_ε2": {"0.5 eV": 0.42, "0.75 eV": 0.23, "1 eV": 0.5, "1.25 eV": 0.45, "1.5 eV": 0.37, "2 eV": 0.73, "3 eV": 2.8, "5 eV": 3.4}, "colour_CIELAB": {"L*": 42, "a*": -7, "b*": -5, "C*": 8}, "sunlight_absorbed_by_an_opaque_piece_percent": 62, "daylight_through_a_10_nm_film_percent": 84, "width_of_hyperbolic_range_eV": 1.44, "absorption_of_a_small_sphere_in_water_um2_per_um3": {"400 to 700 nm": 8.6, "700 to 1350 nm": 26}, "mean_interband_ε2_from_800_to_2500_nm": 0.38}, "structure": {"cell": {"a": 5.972, "c": 18.101}, "sites": [["Cs", "4a", 0, 0, 0], ["Li", "4b", 0, 0, 0.5], ["Te", "8d", 0.4481, 0.25, 0.125]], "relaxed_in": "r²SCAN+rVV10", "starting_structure": "a calculated one from the Alexandria database"}, "ground_state": {"method": "r²SCAN+rVV10", "program": "dft", "energy_above_hull_meV_per_atom": 72, "magnetic_order": "none"}, "notes_on_the_results": {"notes": ["The free electrons' plasma energy is 3.08 eV (3.8 across c and 0.0 along c). The plasmon is given for light polarised across c, where the crystal conducts best. With the transitions between bands, the lowest plasmon lies at 1.82 eV, where that polarisation's ε₁ rises through zero and ε₂, with the free electrons' part, is 0.76. By axis, the lowest plasmons are: 1.82 eV across c and none under 8 eV (a zero at 6.77 eV is too damped) along c.", "Up to 8 eV, the mean ε₂ of the transitions between bands has local peaks of 0.50 at 1.1 eV, 1.7 at 2.4 eV, 5.9 at 3.4 eV and 6.5 at 5.4 eV. For light polarised across c, the ε₂ of the transitions between bands is already over 1 at 0.3 eV, the lowest energy that is looked at, so no onset is given. But it falls under 1 higher up. Counting only energies below 5 eV, it stays there longest from 0.44 eV, and that stretch ends at 1.99 eV. It stays under 1 from the plasmon up to 1.99 eV, which is a clear window of 0.17 eV.", "At 633 nm, depending on the polarisation, it reflects 4% across c and 13% along c, a contrast of 8 points by the unrounded values.", "Between 0.5 and 5 eV, a small sphere of it in water absorbs with its most prominent peak at 1.50 eV, where its cross-section for each volume is 116 μm² per μm³ and ε is −3.5 + 0.92i for the polarisation that absorbs most. The sphere's plasmon needs ε₁ near −3.5 and a small ε₂.", "From 0.3 eV, the lowest energy that is looked at, to 1.74 eV the crystal is hyperbolic: ε₁ is negative for one polarisation and positive for another, and in both larger in size than ε₂. The loss matters least at 0.76 eV, where ε is −29 + 3.5i across c and 4.2 + 0.05i along c. Its upper end is set by the negative ε₁, and just beyond it ε is −0.70 + 0.75i across c.", "The remaining notes are on the crystal's structure and ground state.", "The ground state's bands, in r²SCAN+rVV10, touch or overlap only slightly, and that functional can close a real gap."]}, "run_times": {"this_property": ["r²SCAN+rVV10 single point with independent-particle optics (8 atoms, 75 k-points, 129 bands, k·p interpolation between the k-points): 1.9 min on 4 vCPUs (Intel Xeon)."]}}